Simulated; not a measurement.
{"formula": "Bi3O3S", "space_group": "R-3", "property": "relaxed structure and formation energy", "method": {"name": "r²SCAN", "program": "dft", "known_error": "On oxides and halides in our tests, it missed measured formation enthalpies by 0.07 eV per atom and volumes by 1% on average. Its competing phases and elements may have used any of our builds. Put on one zero, their energies agreed within 0.13 meV per atom in nine of ten, but about one magnetic run in fifty ended in another state."}, "notes": ["The values with spin–orbit coupling rest on a further run, with no atom moved. All the others leave it out. In our tests on four compounds of Pb, formation energies lay 0.12 eV per atom below measured enthalpies on average without the coupling, and 0.03 below with it.", "The hull is built from a list of measured and predicted phases of these elements, in the same method. Most of those were relaxed by a learned potential and then loosely by DFT, which in a few left the potential's cell as it was.", "Without spin–orbit coupling, which lowers free atoms of Tl, Pb, Bi and Po, the cohesive energy is too high.", "The states at the Fermi level are averaged over about 0.1 eV.", "The formation energy is relative to rhombohedral Bi, O₂ molecules and orthorhombic S₈.", "Our list of phases has no other structure of this formula, so none was compared."], "caution": "Some of these results are doubtful; see the notes after them.", "structure": {"cell": {"a": 6.926, "c": 20.397}, "sites": [["Bi", "18f", -0.0012, 0.3596, 0.0745], ["O", "18f", 0.0236, 0.7447, 0.7014], ["S", "6c", 0, 0, 0.1683]], "relaxed_in": "r²SCAN", "before_relaxation": {"source": "a calculated one from the Alexandria database", "space_group": "R-3", "cell": {"a": 6.929, "c": 20.461}, "sites": [["Bi", "18f", 0.0036, 0.3547, 0.0748], ["O", "18f", 0.0223, 0.7292, 0.7035], ["S", "6c", 0, 0, 0.1677]]}}, "values": {"formation_energy_eV_per_atom": -0.927, "energy_above_hull_meV_per_atom": 124, "cohesive_energy_eV_per_atom": 3.54, "band_gap_eV": 0.0, "states_at_fermi_level_per_eV_per_atom": 0.25, "unenhanced_sommerfeld_coefficient_mJ_per_K2_per_mol_of_atoms": 0.58, "density_g_per_cm3": 8.31, "volume_Å3_per_atom": 20.18, "magnetic_order": "none", "formation_energy_with_spin_orbit_eV_per_atom": -0.777, "band_gap_with_spin_orbit_eV": 0.0, "states_at_fermi_level_with_spin_orbit_per_eV_per_atom": 0.29, "dimensions_of_bonding": 3, "is_polar": false, "nearest_neighbours_Å": {"Bi–O": 2.2, "Bi–S": 2.88}, "neighbours": {"Bi": "4 O (3 at 2.20 to 2.28 and 1 at 2.99 Å) and 2 S at 2.88 and 3.14 Å", "O": "4 Bi (3 at 2.20 to 2.28 and 1 at 2.99 Å)", "S": "6 Bi (3 at 2.88 and 3 at 3.14 Å)"}, "shortest_distances_of_other_pairs_Å": {"Bi–Bi": 3.6}, "lowest_mixture_of_other_formulas": [{"formula": "Bi2O2S", "space_group": "Pnnm", "share_of_atoms": 0.682, "formation_energy_eV_per_atom": -1.044, "structure_is_from": "the Materials Project"}, {"formula": "Bi14O20(SO4)", "space_group": "Cm", "share_of_atoms": 0.253, "formation_energy_eV_per_atom": -1.341, "structure_is_from": "the Materials Project"}, {"formula": "Bi", "share_of_atoms": 0.065}], "energy_above_that_mixture_meV_per_atom": 124}, "notes_on_the_results": {"notes": ["DFT reaches this structure both by itself and after a learned potential has taken the relaxation's first steps. Its relaxation looked for no distortion of lower symmetry, except any that an order of spins or orbitals brings. A separate calculation of its harmonic phonons, in the same method, gave an imaginary mode. That may mean that the crystal would distort at 0 K, but in a metal or a magnet it can also be only an error of that calculation. These values are for the structure as given.", "Through its 4 O and 2 S, Bi shares edges with 8 Bi, and corners with 6 Bi (Bi–O/S–Bi 93 to 176°).", "No moments survive from a start with parallel spins.", "It has no gap, as the valence and conduction bands overlap, by at least 0.65 eV.", "With spin–orbit coupling it has no gap, as the valence and conduction bands overlap by at least 0.52 eV. Without it there is none, as they overlap by at least 0.65 eV. The two overlaps come from different k-points, so a change in them needn't all be the coupling's."]}, "run_times": {"relaxation_and_ground_state": ["The learned potential PET-MAD, first guess at the structure, which DFT may not use (14 atoms): 11 s on 4 vCPUs (Intel Xeon).", "r²SCAN single point, 3 runs (14 atoms): from 11 s (5×5×5 k-mesh, light settings) to 17 s (50 k-points, spin-polarised) on 4 vCPUs (AMD EPYC), summing to 41 s.", "r²SCAN single point (14 atoms, 5×5×5 k-mesh, spin-polarised, light settings): 5 s on 16 vCPUs (AMD EPYC).", "r²SCAN relaxation, 4 runs (14 atoms): from 7 s (4×4×4 k-mesh, 6 steps) to 13 s (162 k-points, 9 steps) on 16 vCPUs (AMD EPYC), summing to 38 s.", "r²SCAN single point with band energies, 4 runs (14 atoms, 196 k-points): from 6 s (bands at 15 k-points) to 21 s (bands at 473 k-points) on 16 vCPUs (AMD EPYC), summing to 47 s.", "r²SCAN single point with density of states (14 atoms, 81 k-points, 648-point k-mesh for the density of states): 8 s on 16 vCPUs (AMD EPYC).", "r²SCAN+SOC single point with density of states (14 atoms, 81 k-points, 648-point k-mesh for the density of states): 30 s on 16 vCPUs (AMD EPYC).", "r²SCAN+SOC single point with band energies (14 atoms, 81 k-points, bands at 11 k-points): 15 s on 16 vCPUs (AMD EPYC).", "Together these used 42 vCPU-minutes."]}}